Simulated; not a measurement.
{"material": "HfO2 with Al on 6.25% of the cation sites and compensating vacancies on 1.56% of the O sites, as a (001) film at +2% biaxial strain", "series": ["Fluorite oxides with 2 Al on cation sites and 1 anion vacancy, in a cell of 32 formula units, as a (001) film at +2% strain: the host changes", "HfO2 with 2 Al on cation sites and 1 anion vacancy, in a cell of 32 formula units, as a (001) film: the strain changes", "HfO2 with 2 X on cation sites and 1 anion vacancy, in a cell of 32 formula units, as a (001) film at +2% strain: the element X changes", "HfO2 with 2n Al on cation sites and n anion vacancies, in a cell of 32 formula units, as a (001) film at +2% strain: the number n changes"], "method": "Plane-wave PAW DFT in our DFT code, with static nuclei, in a neutral periodic cell of 32 formula units, Hf30Al2O63. Structures were searched with the learned potential PET-MAD, which also proposed the steps, and relaxed on r²SCAN+rVV10's forces at the k-point (¼, ¼, ¼). Values in r²SCAN, PBEsol and LDA are each relaxed again in that functional, on its own lattice, and HSE06's are single points on the r²SCAN+rVV10 structures. Energies, gaps and charges are taken on four k-points that include Γ, after a search for lower electronic states, which also tries spin in the main method, and in the others if the gap is narrow. A gap is between the last filled and the first empty level there, a defect's included. The smooth cutoff is centred at 570 eV, or 510 eV in HSE06. The film is a bulk cell with no surfaces, whose plane is held at this strain from the same composition's stress-free polar phase (positive is tensile). It can stretch and shear out of that plane. The polar phase's long axis is a, its polar and spacer layers alternate along b, and its polar axis is c. Space groups are those of the pure oxides. Each phase was tested for a plateau by relaxing its atoms further, towards 0.001 eV/Å, and then its cell if they moved, and any fall of over 0.5 meV per formula unit was kept. The cations are in one fixed quasi-random arrangement. Coordinations are Hoppe's effective ones, with their weighted bond lengths. PET-MAD tried each compensating vacancy or guest anion on each site in turn, separately in each stress-free phase. The search for the tetragonal phase leans against forms in which Hf and Zr lose their eighth bond, and of two searches for a sevenfold phase, one that keeps it whole is preferred to one that half collapses. Each rival phase is clamped to the same plane, in the lowest of the orientations that fit it best. The polar phase has the film's named orientation, and is listed again in its own lowest one, which is the fair match for its rivals. Lattices are in the first one's axes. The orientations that are tried follow the pure phase's shape and symmetry, so with dopants or vacancies an untried one can lie lower. The other methods keep the main one's orientations, which needn't be their lowest, as the functionals differ in how far they favour a denser one. A phase that wasn't found may last in an orientation that fits less well. Two cells' levels are lined up by the mean electrostatic potential at their O atoms. There is no vibrational, surface or interface energy.", "known_errors": ["The checks against measurements give mean differences, for r²SCAN+rVV10 unless another method is named. Our marks were set beforehand. A value's is in brackets, and changes between compositions or stresses have to be within 50% of their size, with 80% going the right way.", "The polar phase's lattice constants, against measured ones of HfO2 with Ce, Y or Zr and of ZrO2: 0.6% off on 16 values (mark 1%). This met our marks.", "The HSE06 gap, against a film of Hf0.5Zr0.5O2: 6% too high on 1 value (mark 10%). This met our marks.", "The tetragonal phase's energy over the monoclinic's at 0 K, against the heats of that change in hot HfO2 and ZrO2: 28% too high on 2 values (mark 30%); the change is 98% off. This missed our marks.", "Whether the dopants with which one lab found a high remanent polarisation (Y, La, Sr, Ba, Nd, Sm and Er) favour polar over monoclinic HfO2, at 6.25%, more than those with a low one (Al, Ga, In, Mg, Co and Ni): 42 of 42 pairs go the right way. This met our marks. The order within either group wasn't tested.", "Which way HfO2's phases move with more Y, Sr, Ba, Mg or Ce, against experiment: 5 of 6 go the right way. This met our marks. The wrong one is Mg's.", "Other dopants weren't checked, nor the effects of vacancies or strain.", "VASP's r²SCAN+rVV10 differs by 6% on 23 energies (of 36 meV per formula unit on average).", "In undoped crystals, on 33 energies (of 47 meV per formula unit on average), the differences from the RPA are 6% for r²SCAN+rVV10, 33% for r²SCAN, 13% for PBEsol, 35% for LDA and 50% for HSE06.", "A doped cell's stress-free phases are searched twice, the second time harder. So a lower form may remain.", "Another quasi-random arrangement of the dopants changed 84 energies between phases by 24% on average, and 28 meV per formula unit at most."], "doubts": ["Some of these results are doubtful; see the notes after them."], "energy_over_the_polar_phase_meV_per_formula_unit": {"monoclinic (P2₁/c)": {"r²SCAN+rVV10": -72.2, "PBEsol": -86.1, "LDA": -77.0, "HSE06": -88.4, "methods_agree_on_the_sign": "yes among these, but the polar phase isn't kept in r²SCAN"}, "antipolar orthorhombic (Pbca)": {"r²SCAN+rVV10": 0.2, "PBEsol": 1.4, "LDA": -4.2, "HSE06": 14.9, "methods_agree_on_the_sign": "no among these, but the polar phase isn't kept in r²SCAN"}, "tetragonal (P4₂/nmc)": {"r²SCAN+rVV10": 21.6, "PBEsol": 21.9, "LDA": 22.0, "HSE06": 18.9, "methods_agree_on_the_sign": "yes among these, but the polar phase isn't kept in r²SCAN"}, "best-oriented polar": {"r²SCAN+rVV10": -13.6, "PBEsol": -12.5, "LDA": -12.6, "HSE06": -10.5, "methods_agree_on_the_sign": "yes among these, but the polar phase isn't kept in r²SCAN"}}, "lowest_of_these": {"r²SCAN+rVV10": "monoclinic", "PBEsol": "monoclinic", "LDA": "monoclinic", "HSE06": "monoclinic"}, "changes": {"from": "HfO2 with Al on 6.25% of the cation sites and compensating vacancies on 1.56% of the O sites, as a (001) film at 0% biaxial strain", "the monoclinic (P2₁/c) phase's energy over that of the polar phase in the film's named orientation, in meV per formula unit": {"r²SCAN+rVV10": -41.4, "PBEsol": -39.6, "LDA": -39.8, "HSE06": -37.6, "methods_agree_on_the_sign": "yes among these, but the polar phase isn't kept in r²SCAN"}, "the antipolar orthorhombic (Pbca) phase's energy over that of the polar phase in the film's named orientation, in meV per formula unit": {"r²SCAN+rVV10": 2.1, "PBEsol": 0.8, "LDA": -2.0, "HSE06": 5.1, "methods_agree_on_the_sign": "too close to tell among these, but the polar phase isn't kept in r²SCAN"}, "the tetragonal (P4₂/nmc) phase's energy over that of the polar phase in the film's named orientation, in meV per formula unit": {"r²SCAN+rVV10": -3.8, "PBEsol": -3.8, "LDA": -1.9, "HSE06": -2.1, "methods_agree_on_the_sign": "too close to tell among these, but the polar phase isn't kept in r²SCAN", "note": "In the other case the tetragonal cell has lost many of its eighth bonds."}, "the best-oriented polar phase's energy over that of the polar phase in the film's named orientation, in meV per formula unit": {"r²SCAN+rVV10": -13.6, "PBEsol": -12.5, "LDA": -12.6, "HSE06": -10.5, "methods_agree_on_the_sign": "yes among these, but the polar phase isn't kept in r²SCAN"}, "the polar phase's gap, in eV": {"r²SCAN+rVV10": -0.11, "PBEsol": -0.09, "LDA": -0.09, "HSE06": -0.11, "methods_agree_on_the_sign": "yes among these, but the polar phase isn't kept in r²SCAN"}, "the polar phase's last filled and first empty levels, in eV": {"HSE06": [-0.06, -0.16]}}, "phases": {"polar orthorhombic (Pca2₁)": {"search": "PET-MAD relaxed 17 starts, of which 17 kept this phase, and r²SCAN+rVV10 refined 1.", "r²SCAN+rVV10": {"a_b_c_A": [5.327, 5.098, 4.979], "angles_deg": [90.4, 90.0, 90.0], "volume_per_cation_site_A3": 33.81, "by_element": {"Al": {"coordination": 4.8, "bond_A": 1.894, "bader_charge_e": 2.59}, "Hf": {"coordination": 6.4, "bond_A": 2.13, "bader_charge_e": 2.73}, "O": {"coordination": 3.2, "bond_A": 2.113, "bader_charge_e": -1.38}}, "mean_anion_shifts_from_fluorite_A": {"tetragonal_along_a": 0.384, "polar_along_c": 0.216, "antipolar_along_c": 0.248}, "mean_stress_in_the_plane_GPa": 7.7, "rms_shift_from_the_pure_phase_A": 0.18}, "PBEsol": {"a_b_c_A": [5.323, 5.098, 4.976], "angles_deg": [90.4, 90.0, 90.0]}, "LDA": {"a_b_c_A": [5.27, 5.058, 4.928], "angles_deg": [90.4, 90.1, 90.0]}, "gap_eV": {"r²SCAN+rVV10": 4.15, "PBEsol": 3.69, "LDA": 3.67, "HSE06": 5.29}, "lowest_sites_found": [{"what": "anion vacancy", "bonded_sites": ["Al", "Hf", "Hf"], "nearest_dopant_A": 2.2}]}, "monoclinic (P2₁/c)": {"search": "PET-MAD relaxed 18 starts, of which 18 kept this phase, and r²SCAN+rVV10 refined 2.", "r²SCAN+rVV10": {"a_b_c_A": [5.327, 5.098, 5.1], "angles_deg": [90.2, 99.5, 90.0], "volume_per_cation_site_A3": 34.16, "by_element": {"Al": {"coordination": 5.1, "bond_A": 1.919, "bader_charge_e": 2.59}, "Hf": {"coordination": 6.5, "bond_A": 2.116, "bader_charge_e": 2.72}, "O": {"coordination": 3.3, "bond_A": 2.105, "bader_charge_e": -1.38}}, "mean_stress_in_the_plane_GPa": 0.5}, "r²SCAN": {"a_b_c_A": [5.349, 5.111, 5.113], "angles_deg": [90.2, 99.5, 90.0]}, "PBEsol": {"a_b_c_A": [5.323, 5.098, 5.101], "angles_deg": [90.2, 99.7, 90.0]}, "LDA": {"a_b_c_A": [5.27, 5.058, 5.057], "angles_deg": [90.2, 99.8, 90.0]}, "gap_eV": {"r²SCAN+rVV10": 4.54, "r²SCAN": 4.61, "PBEsol": 3.98, "LDA": 3.91, "HSE06": 5.7}, "last_filled_and_first_empty_levels'_shifts_from_the_polar_phase_eV": {"HSE06": [0.1, 0.51]}, "lowest_sites_found": [{"what": "anion vacancy", "bonded_sites": ["Al", "Hf", "Hf"], "nearest_dopant_A": 2.1}]}, "antipolar orthorhombic (Pbca)": {"search": "PET-MAD relaxed 18 starts, of which 18 kept this phase, and r²SCAN+rVV10 refined 2.", "r²SCAN+rVV10": {"a_b_c_A": [5.327, 5.098, 4.9], "angles_deg": [90.6, 90.2, 90.0], "volume_per_cation_site_A3": 33.27, "by_element": {"Al": {"coordination": 5.0, "bond_A": 1.931, "bader_charge_e": 2.59}, "Hf": {"coordination": 6.7, "bond_A": 2.14, "bader_charge_e": 2.73}, "O": {"coordination": 3.3, "bond_A": 2.124, "bader_charge_e": -1.38}}, "mean_stress_in_the_plane_GPa": 8.1}, "r²SCAN": {"a_b_c_A": [5.349, 5.111, 4.916], "angles_deg": [90.7, 90.2, 90.0]}, "PBEsol": {"a_b_c_A": [5.323, 5.098, 4.9], "angles_deg": [90.5, 90.2, 90.0]}, "LDA": {"a_b_c_A": [5.27, 5.058, 4.856], "angles_deg": [90.4, 90.2, 90.0]}, "gap_eV": {"r²SCAN+rVV10": 4.27, "r²SCAN": 4.34, "PBEsol": 3.8, "LDA": 3.73, "HSE06": 5.39}, "last_filled_and_first_empty_levels'_shifts_from_the_polar_phase_eV": {"HSE06": [0.04, 0.14]}, "lowest_sites_found": [{"what": "anion vacancy", "bonded_sites": ["Al", "Hf", "Hf", "Hf"], "nearest_dopant_A": 2.2}]}, "tetragonal (P4₂/nmc)": {"search": "PET-MAD relaxed 17 starts, of which 17 kept this phase, and r²SCAN+rVV10 refined 3.", "r²SCAN+rVV10": {"a_b_c_A": [5.327, 5.098, 4.997], "angles_deg": [89.8, 88.8, 90.0], "volume_per_cation_site_A3": 33.92, "by_element": {"Al": {"coordination": 4.0, "bond_A": 1.798, "bader_charge_e": 2.58}, "Hf": {"coordination": 6.2, "bond_A": 2.126, "bader_charge_e": 2.73}, "O": {"coordination": 3.0, "bond_A": 2.099, "bader_charge_e": -1.38}}, "mean_stress_in_the_plane_GPa": 7.0, "rms_shift_from_the_pure_phase_A": 0.31, "share_of_Hf_and_Zr_with_eight_bonds_of_those_that_vacancies_allow": 0.46}, "r²SCAN": {"a_b_c_A": [5.349, 5.111, 5.011], "angles_deg": [89.7, 88.6, 90.0]}, "PBEsol": {"a_b_c_A": [5.323, 5.098, 4.997], "angles_deg": [89.7, 88.7, 90.0]}, "LDA": {"a_b_c_A": [5.27, 5.058, 4.951], "angles_deg": [89.8, 88.8, 90.0]}, "gap_eV": {"r²SCAN+rVV10": 4.75, "r²SCAN": 4.78, "PBEsol": 4.23, "LDA": 4.15, "HSE06": 5.93}, "last_filled_and_first_empty_levels'_shifts_from_the_polar_phase_eV": {"HSE06": [-0.07, 0.57]}, "lowest_sites_found": [{"what": "anion vacancy", "bonded_sites": ["Al", "Hf", "Hf", "Hf"], "nearest_dopant_A": 2.1}]}, "non-polar orthorhombic (Pbcn)": {"search": "PET-MAD relaxed 2 starts, of which 0 kept this phase, and r²SCAN+rVV10 refined 1.", "not_found": "In r²SCAN+rVV10 it relaxed to a structure nearer to the polar phase. It ended 0.17 Å rms from the pure polar phase, with 0 atoms over 0.7 Å from its sites, and 21% of the way to the Pbcn phase. That end lies at -8.3 meV per formula unit from the polar phase."}, "best-oriented polar": {"search": "PET-MAD relaxed 18 starts, of which 18 kept this phase, and r²SCAN+rVV10 refined 2.", "r²SCAN+rVV10": {"a_b_c_A": [5.327, 5.098, 4.944], "angles_deg": [90.6, 90.0, 90.0], "volume_per_cation_site_A3": 33.57, "by_element": {"Al": {"coordination": 5.0, "bond_A": 1.909, "bader_charge_e": 2.59}, "Hf": {"coordination": 6.4, "bond_A": 2.127, "bader_charge_e": 2.73}, "O": {"coordination": 3.2, "bond_A": 2.111, "bader_charge_e": -1.38}}, "mean_stress_in_the_plane_GPa": 5.5}, "r²SCAN": {"a_b_c_A": [5.349, 5.111, 4.961], "angles_deg": [90.5, 90.0, 90.0]}, "PBEsol": {"a_b_c_A": [5.323, 5.098, 4.943], "angles_deg": [90.6, 90.0, 90.0]}, "LDA": {"a_b_c_A": [5.27, 5.058, 4.898], "angles_deg": [90.7, 90.0, 90.0]}, "gap_eV": {"r²SCAN+rVV10": 4.18, "r²SCAN": 4.24, "PBEsol": 3.73, "LDA": 3.71, "HSE06": 5.33}, "last_filled_and_first_empty_levels'_shifts_from_the_polar_phase_eV": {"HSE06": [-0.02, 0.02]}}}, "r²SCAN+rVV10_structure_of_the_polar_phase": {"cell_A": [[10.654, 0.0, 0.0], [0.0, 10.196, 0.0], [-0.004, -0.066, 9.959]], "fractional_positions": {"Al": "0.9994 0.9984 0.0075; 0.2195 0.4958 0.2693", "Hf": "0.0137 0.0063 0.4985; 0.9882 0.2376 0.2421; 0.9820 0.2340 0.7583; 0.0266 0.5062 0.0068; 0.0119 0.5027 0.5016; 0.9949 0.7490 0.2499; 0.9832 0.7456 0.7498; 0.2340 0.0104 0.2429; 0.2354 0.0149 0.7418; 0.2709 0.2598 0.0190; 0.2649 0.2443 0.4968; 0.2317 0.5073 0.7450; 0.2775 0.7228 0.0139; 0.2591 0.7354 0.4895; 0.5091 0.0072 0.9991; 0.5137 0.0089 0.4964; 0.4882 0.2501 0.2523; 0.4803 0.2467 0.7505; 0.5274 0.5103 0.9945; 0.5140 0.5073 0.4967; 0.4889 0.7465 0.2544; 0.4766 0.7438 0.7437; 0.7355 0.0077 0.2442; 0.7275 0.0069 0.7486; 0.7640 0.2458 0.9999; 0.7680 0.2413 0.4982; 0.7410 0.5054 0.2507; 0.7365 0.5113 0.7441; 0.7723 0.7472 0.9976; 0.7640 0.7428 0.4965", "O": "0.1428 0.1488 0.1258; 0.1121 0.1379 0.3751; 0.1379 0.1462 0.6279; 0.0885 0.0825 0.8758; 0.0750 0.4032 0.1802; 0.1818 0.4071 0.4281; 0.0654 0.4052 0.6800; 0.1833 0.4049 0.9196; 0.1653 0.6172 0.1353; 0.1070 0.6346 0.3751; 0.1340 0.6402 0.6253; 0.1188 0.6563 0.8840; 0.0820 0.8977 0.1351; 0.1709 0.8958 0.4033; 0.0725 0.9029 0.6677; 0.3926 0.1187 0.1264; 0.3609 0.1051 0.3742; 0.3844 0.1071 0.6260; 0.3429 0.1191 0.8780; 0.3215 0.3615 0.1886; 0.4347 0.3369 0.4332; 0.3176 0.3449 0.6741; 0.4364 0.3452 0.9305; 0.4170 0.6296 0.1089; 0.3521 0.6021 0.3580; 0.3835 0.6097 0.6155; 0.3662 0.6031 0.8688; 0.3257 0.8511 0.1694; 0.4261 0.8404 0.4271; 0.3107 0.8435 0.6691; 0.4050 0.8570 0.9116; 0.6410 0.1414 0.1212; 0.6130 0.1413 0.3715; 0.6353 0.1425 0.6219; 0.5958 0.1365 0.8721; 0.5755 0.4071 0.1728; 0.6814 0.4060 0.4258; 0.5667 0.4109 0.6774; 0.6885 0.4096 0.9200; 0.6585 0.6360 0.1202; 0.6114 0.6386 0.3705; 0.6345 0.6426 0.6190; 0.6131 0.6491 0.8695; 0.5706 0.9059 0.1704; 0.6764 0.9048 0.4198; 0.5634 0.9066 0.6717; 0.6750 0.9067 0.9250; 0.8946 0.1004 0.1104; 0.8627 0.1068 0.3674; 0.8880 0.1067 0.6198; 0.8393 0.1264 0.8609; 0.8242 0.3408 0.1757; 0.9318 0.3398 0.4222; 0.8213 0.3441 0.6736; 0.9406 0.3395 0.9335; 0.9072 0.6164 0.1240; 0.8619 0.6098 0.3732; 0.8848 0.6100 0.6228; 0.8657 0.6115 0.8733; 0.8254 0.8450 0.1750; 0.9285 0.8455 0.4211; 0.8170 0.8438 0.6727; 0.9321 0.8580 0.9194"}}, "notes_on_the_results": {"doubts": ["In r²SCAN, the polar phase distorted past our own limits for counting it as that phase, or changed its variant. It ended 0.35 Å rms from the pure polar phase, with 8 atoms over 0.7 Å from its sites, and 42% of the way to the monoclinic phase.", "The cell that is listed as tetragonal is so only on average. It has distorted with the cell's own period, and only 46% of the Hf and Zr that could have eight bonds keep them. An undistorted tetragonal phase would lie higher."]}, "run_times": ["one phase's search with PET-MAD, and its r²SCAN+rVV10 relaxations in our DFT code, 10 runs (95 atoms): 638 to 3,244 s each on 4 vCPUs (AMD EPYC).", "tighter r²SCAN+rVV10 relaxations of the phases in our DFT code, 6 runs (95 atoms): 70 to 312 s each on 8 vCPUs (AMD EPYC, Intel Xeon).", "one phase's r²SCAN+rVV10 relaxations in our DFT code as a clamped film, with starts and steps from PET-MAD, 6 runs (95 atoms): 161 to 247 s each on 8 vCPUs (AMD EPYC, Intel Xeon).", "r²SCAN+rVV10 single points in our DFT code, with a search for lower electronic states and Bader charges (95 atoms): 1,690 s on 8 vCPUs (AMD EPYC).", "the phases, bands and saddle relaxed again in r²SCAN, in our DFT code, with steps from PET-MAD (95 atoms): 719 s on 8 vCPUs (Intel Xeon).", "tighter r²SCAN relaxations of the phases in our DFT code (95 atoms): 446 s on 8 vCPUs (Intel Xeon).", "r²SCAN single points in our DFT code, with a search for lower electronic states (95 atoms): 493 s on 8 vCPUs (Intel Xeon).", "the phases, bands and saddle relaxed again in PBEsol, in our DFT code, with steps from PET-MAD (95 atoms): 2,710 s on 8 vCPUs (Intel Xeon).", "tighter PBEsol relaxations of the phases in our DFT code (95 atoms): 220 s on 8 vCPUs (AMD EPYC).", "PBEsol single points in our DFT code, with a search for lower electronic states (95 atoms): 236 s on 8 vCPUs (AMD EPYC).", "the phases, bands and saddle relaxed again in LDA, in our DFT code, with steps from PET-MAD (95 atoms): 1,411 s on 8 vCPUs (AMD EPYC).", "tighter LDA relaxations of the phases in our DFT code (95 atoms): 182 s on 8 vCPUs (AMD EPYC).", "LDA single points in our DFT code, with a search for lower electronic states (95 atoms): 233 s on 8 vCPUs (Intel Xeon).", "HSE06 single points in our DFT code, with a search for lower electronic states (95 atoms): 3,352 s on 16 vCPUs (Intel Xeon).", "HSE06 single points in our DFT code, with a search for lower electronic states (95 atoms): 14 s on one H100."]}